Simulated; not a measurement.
{"formula": "CsMnCl3", "space_group": "R-3m", "property": "magnetocrystalline anisotropy and orbital moments", "method": {"name": "r²SCAN with spin–orbit coupling, in the projected form, by second variation", "program": "dft", "known_error": "On insulators with first-row d³ or high-spin d⁵ ions in our tests, it missed the measured anisotropy by up to 0.35 meV per magnetic atom. On eight of those in the DFT code, second variation missed by up to 0.13 meV, which was half of that crystal's measured value, and gave the wrong sign for one with a tiny anisotropy. r²SCAN has no unique form for spins that can tilt. On 60 random magnets with small cells, in the DFT code but with older PAW data and coarser k-meshes, the spin–orbit part in its multicollinear form, which we trust less, differed from the projected form's by a median of 21%, and had the other sign for 6. In the projected form, second variation came within 10% of self-consistent runs for 56 of the 58 of those that had both."}, "notes": ["In the calculated order, spins are opposed in all of the Mn1–Mn2 pairs at 3.15 Å. An element's sites are numbered as they come in the structure. The real crystal's pattern can be another.", "The anisotropy is for 0 K, and includes the dipolar energy. We haven't tested the orbital moments against measurements.", "The remaining notes are on the crystal's structure and ground state.", "In our tests on five chlorides and bromides, the gap in r²SCAN with a U was up to 1.5 eV too narrow.", "r²SCAN+U+rVV10 can choose the wrong magnetic order, or give one to a crystal that really has none."], "caution": "Some of these results are doubtful; see the notes after them.", "values": {"anisotropy_constant_MJ_per_m3": -0.096, "anisotropy_energy_meV_per_magnetic_atom": -0.082, "easy_plane_at_right_angles_to": "c", "direction_is_clear_of_the_known_error": false, "orbital_moments_μB": {"spins along c": {"Mn1": 0.005, "Mn2": 0.005}, "spins along a": {"Mn1": 0.005, "Mn2": 0.005}}}, "structure": {"cell": {"a": 7.239, "c": 27.267}, "sites": [["Cs", "3a", 0, 0, 0], ["Cs", "6c", 0, 0, 0.2196], ["Mn", "3b", 0, 0, 0.5], ["Mn", "6c", 0, 0, 0.3844], ["Cl", "9e", 0.5, 0, 0], ["Cl", "18h", 0.1596, 0.8404, 0.5571]], "relaxed_in": "r²SCAN+U+rVV10 (U = 1.7 eV on Mn)", "starting_structure": "a measured one from the Crystallography Open Database"}, "measured": ["The measured direction of the moments is in the basal plane, at liquid-helium temperature, by neutron diffraction, on a powder (Melamud et al., Physical Review B, 1971).", "A measured direction is that of the real order, which may not be the calculated one, and can change with temperature."], "ground_state": {"method": "r²SCAN+U+rVV10", "program": "dft", "energy_above_hull_meV_per_atom": 0, "magnetic_order": "antiferromagnetic"}, "notes_on_the_results": {"notes": ["Spin–orbit coupling is added to the collinear state by second variation. In r²SCAN the spin moments within atomic spheres are Mn1 ±4.43, Mn2 ±4.41 μB. This calculation leaves out the U, so its moments and gap differ from the ground state's. Without spin–orbit coupling, and on a rough k-mesh, the gap is about 3.5 eV.", "The spins come out lying in the plane at right angles to c. Along c they cost 0.082 meV per magnetic atom more, so K = −0.096 MJ/m³. In our tests on insulators semilocal functionals have missed by as much as this K, so which direction is easiest is in some doubt.", "In meV per magnetic atom, the energy along a less that along c is made of −0.015 from spin–orbit coupling in second variation and −0.067 from the dipolar fields between the atoms (without a sample's shape). Half the change in each element's spin–orbit energy is Cs +0.000, Mn −0.013, Cl −0.002. That splits what two elements cause together equally between them, and would add up to the first part if second order were exact.", "Orbital moments are means over a site's atoms, projected on orthogonalised (Löwdin) atomic orbitals, in second variation, and positive where parallel to the atom's spin.", "The dipolar part is summed over the spin density of the run without spin–orbit coupling. It leaves out each atom's field on itself, taking an atom to be all the points that lie nearest to it. With touching spheres as the atoms, it would be −0.068 meV per magnetic atom, in place of −0.067.", "In its projected form, r²SCAN sees the spin density only along the direction that is being tested, so a tilt of the spins away from that direction has no exchange field.", "The finest k-mesh has 128 points, with a smearing of 0.05 eV. The directions are compared by their free energies at that smearing. The PAW data and the cutoff, of 528 eV, are the defaults of the DFT code."]}, "run_times": {"this_property": ["r²SCAN single point (30 atoms, 16 k-points, spin-polarised): 14 s on 8 vCPUs (Intel Xeon).", "NumPy and SciPy, dipolar sum over the spin density: 21 s on 8 vCPUs (Intel Xeon).", "r²SCAN single point with force-theorem magnetic anisotropy, continued from the converged state, 2 runs (30 atoms, 16 k-points, spin-polarised): 74 s and 2.3 min (128-point k-mesh for the non-self-consistent bands) on 8 vCPUs (Intel Xeon).", "Together these used 33 vCPU-minutes."]}}